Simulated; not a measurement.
{"step": "N• + H₂ → N–H + H", "site": "a dangling bond on N, backed by two Ga and one Al", "place": "1.0 Å into the Al₀.₂₅Ga₀.₇₅N from interface 2, the N face, (000-1), of Al₀.₂₅Ga₀.₇₅N under Si₃N₄", "stack": "Si₃N₄ on the polar faces of Al₀.₂₅Ga₀.₇₅N", "series": ["the step X• + H₂ → X–H + H (X is the site's own atom), at the dangling bonds in a stack of Si₃N₄ on the polar faces of Al₀.₂₅Ga₀.₇₅N", "X• + H₂ → X–H + H (X is the site's own atom), at the dangling bond that H161 leaves in a stack of Si₃N₄ on the polar faces of Al₀.₂₅Ga₀.₇₅N, and in stacks of the same bonding, by the channel's share of Al"], "model": "The clean cell has 292 atoms and is 11.5 × 11.5 Å in the plane. It repeats 12 Å of Al₀.₂₅Ga₀.₇₅N and 11 Å of amorphous Si₃N₄, with no vacuum. In the plane the Al₀.₂₅Ga₀.₇₅N has r²SCAN's lattice constant of GaN (a = 3.184 Å). About a quarter of each plane's cations are Al, at random, but its band edges are an ordered alloy's. The film is one small network of about 3.0 g/cm³, which stands in for the glass. 10% of its atoms are H, which its band edges and permittivity leave out. Interface 1 has ten Ga–N and three Al–N bonds to the film. Interface 2 has seven N–Si bonds to the film, with three threefold N atoms left unbonded to it. Both faces' bonding was chosen by counting electrons, to fill every bond and to offset the crystal's polarisation. In r²SCAN the highest filled level, which lies mostly on N in the film, is 0.5 eV over the channel's valence edge. The cell has one twofold N atom, five fourfold N atoms and one fivefold Si atom. The cell has the bonds of a model of Si₃N₄ on the polar faces of GaN. That is one of 48 networks that were annealed by switching bonds under a model of springs, with 21 H atoms on chosen sorts of site. The learned potential PET-MAD relaxed the lowest, and r²SCAN chose among eight for a low energy, a clean gap, a small field in the channel and a usual density. The cell was aged until 47 anneals and pushes with PET-MAD proposed nothing that r²SCAN put 0.01 eV lower. r²SCAN then relaxed its atoms and its period. A real interface has many local structures, and this is only one.", "method": "Plane-wave PAW DFT in our DFT code, with waves that fade out about a cutoff of 510 eV and end at 561, the one k-point (¼, ¼, ¼) and 0.01 eV of Gaussian smearing. A model of springs sketched routes for this step, with its possible partners and the sides from which they meet. PET-MAD and another learned potential followed those, and proposed 4 routes. The meta-GGA r²SCAN took a single point at each one's top, and relaxed the ends of each, with all atoms free in a fixed lattice. It ran a climbing-image nudged elastic band of five inner images on 2 of them, and the one with about the lowest top is given, with a preference for the named bonds and for low ends. The screened hybrid HSE06 then relaxed that route's ends and band again. The values in the double range-separated hybrid HISS and the long-range corrected hybrid LC-ωPBE are single points on HSE06's structures. The values in r²SCAN+rVV10 and the GGA RPBE are single points on r²SCAN's structures. The periodic images of each stage's fitted dipole are removed by this study's own model of layered dielectrics. Every functional's start, top and end were solved with a search for lower electronic states. This is one step at one site of one model, and another mechanism can be lower. The energies have no vibrations, tunnelling or temperature.", "known_errors": "Against 10 measured activation energies of H₂'s reaction with dangling bonds and of the H's loss, with zero-point terms, HSE06 was 0.35 eV off on average (16% of their size). That missed our marks, but beat predicting no change between like cases. The others' mean misses were: HISS 0.36 eV (17%), r²SCAN 0.39 eV (18%). At the Si and Ge of a channel, its barriers counted from H₂ in the gas were on average 0.33 eV too low (21%), and its energies to free an H atom 0.48 eV too high (18%). Some of the measured barriers count from H₂ dissolved in the oxide, which could move that first error by 0.1 eV (6%) either way. Those are all in Si, SiGe, SiC or SiO₂, and no other material's, passivant's or step's energy was checked. In 162 cases drawn at random, a wider search from another seed found a top over 0.1 eV lower in r²SCAN for 11, by up to 1.05 eV (65% of its barrier). In 124 cases, VASP's r²SCAN barrier on the same structures differed by 0.01 eV on average (0.9%). A site alone was relaxed once from the clean stack's structure, with no search for lower forms. ", "notes": ["In HSE06 and r²SCAN the step between the relaxed ends differs from its name, as N14–Si204 also breaks and Si204–N237 also forms.", "In HSE06 and r²SCAN the H that is given off ends bonded to Si230, and not as a free atom.", "In HSE06 and r²SCAN the program warned that an end may lie above its minimum, which would make the barrier from it too low.", "In HSE06 the path from the start has to climb at least 1.35 eV out of a well past the top, which is more than its barrier. So no rate is given that way.", "In HSE06 the path from the end has to climb at least 0.83 eV out of a well past the top, which is more than its barrier. So no rate is given that way.", "In HSE06 the path passes a well of at least 1.35 eV, so it is more than one step, and only one of its tops was climbed.", "In HSE06 the path dips at least 0.76 eV under its start on that side of the top, so the barrier from that dip is higher.", "In HSE06 the path dips at least 1.35 eV under its end on that side of the top, so the barrier from that dip is higher.", "In r²SCAN the path from the start has to climb at least 1.16 eV out of a well past the top, which is more than its barrier. So no rate is given that way.", "In r²SCAN the path passes a well of at least 1.16 eV, so it is more than one step, and only one of its tops was climbed.", "In r²SCAN the path dips at least 0.66 eV under its start on that side of the top, so the barrier from that dip is higher.", "In r²SCAN the path dips at least 1.16 eV under its end on that side of the top, so the barrier from that dip is higher."], "conventions": "The reaction energy is the end's less the start's. Each is this route's own local minimum, with the reactants or the products side by side, and their lowest form can lie well under it. Atoms keep their numbers in the clean stack, but for added ones and the site's own H, which follow those, and z runs across the layers. Each near atom is given in one periodic image, so a bond may cross the cell's edge. An IAO charge is an atom's charge in our DFT code's intrinsic atomic orbitals.", "bonds_in_HSE06": {"broken": ["N14–Si204", "H293–H294"], "formed": ["N14–H293", "Si204–N237", "Si230–H294"]}, "reverse_barrier_eV": {"HSE06": 0.61, "HISS": 0.67, "LC-ωPBE": 0.66, "r²SCAN": 0.59, "r²SCAN+rVV10": 0.59, "RPBE": 0.56}, "reaction_energy_between_the_separated_parts_eV": {"HSE06": 0.29, "HISS": 0.18, "LC-ωPBE": 0.12, "r²SCAN": 0.57, "r²SCAN+rVV10": 0.53, "RPBE": 0.86}, "agreement_of_the_functionals": {"spread_of_the_barrier": "0.34 eV, or 148% of HSE06's barrier", "all_give_the_reaction_energy_one_sign": true}, "paths": {"HSE06": {"distance_along_it_angstrom": [0.0, 1.8, 3.76, 6.06, 8.36, 9.92, 11.99], "uncorrected_energy_eV": [0.0, 0.07, -0.34, -0.76, 0.23, -1.74, -0.38], "lengths_angstrom": {"N14–Si204": [1.88, 1.84, 1.92, 2.07, 2.75, 3.05, 3.06], "N14–H293": [3.12, 3.83, 3.73, 3.47, 1.81, 1.01, 1.01], "Si204–N237": [2.28, 2.35, 2.21, 2.01, 1.8, 1.72, 1.74], "Si230–H294": [2.91, 2.65, 2.22, 2.3, 2.32, 2.36, 1.62], "H293–H294": [0.74, 0.74, 2.31, 2.88, 2.09, 2.14, 3.18]}}, "r²SCAN": {"distance_along_it_angstrom": [0.0, 1.79, 3.62, 6.03, 8.27, 9.92, 11.91], "uncorrected_energy_eV": [0.0, 0.1, -0.16, -0.66, 0.32, -1.43, -0.27], "lengths_angstrom": {"N14–Si204": [1.87, 1.83, 1.91, 2.09, 2.72, 3.04, 3.05], "N14–H293": [3.13, 3.83, 3.75, 3.49, 1.85, 1.01, 1.01], "Si204–N237": [2.31, 2.37, 2.23, 1.99, 1.8, 1.72, 1.74], "Si230–H294": [2.91, 2.51, 2.21, 2.3, 2.32, 2.36, 1.62], "H293–H294": [0.74, 0.74, 2.2, 2.89, 2.1, 2.1, 3.23]}}}, "hydrogen's_vibrations_in_r²SCAN": {"moving_atoms_with_all_others_held": ["H293", "H294"], "harmonic_modes_per_cm": {"start": [297, 430, 551, 601, 823, 4360], "top": ["371i", 605, 855, 1009, 1137, 3443], "end": [668, 690, 874, 920, 1501, 3447], "H₂ in the gas": [4437]}, "zero_point_energy_to_add_eV": {"barrier": {"H": -0.001, "D": -0.001}, "reverse_barrier": {"H": -0.065, "D": -0.046}, "reaction_energy": {"H": 0.064, "D": 0.046}}}, "electrons_in_HSE06": {"gap of Al₀.₂₅Ga₀.₇₅N, eV": 3.72, "start": {"iao_charges": {"H293": -0.02, "H294": 0.0, "N14": -0.93}, "hirshfeld_spins": {"N173": 0.65, "N237": 0.15}, "localised orbitals over the valence edge of Al₀.₂₅Ga₀.₇₅N": [{"eV": 2.45, "spin": "down", "filling": 0.0, "largest_shares": {"N173": 0.57, "N237": 0.14}}]}, "top": {"iao_charges": {"H293": -0.04, "H294": 0.28, "N14": -0.94}, "hirshfeld_spins": {"H293": 0.28, "N14": 0.25, "N173": 0.09, "N263": 0.08}, "localised orbitals over the valence edge of Al₀.₂₅Ga₀.₇₅N": [{"eV": 1.94, "spin": "up", "filling": 1.0, "largest_shares": {"H293": 0.32, "N14": 0.23, "N263": 0.1, "N173": 0.09}}, {"eV": 4.26, "spin": "down", "filling": 0.0, "largest_shares": {"H293": 0.24, "N14": 0.14, "N173": 0.05, "N263": 0.05}}]}, "end": {"iao_charges": {"H293": 0.28, "H294": -0.13, "N14": -0.86}, "hirshfeld_spins": {"N173": 0.5, "H294": 0.18, "Si230": 0.08}, "localised orbitals over the valence edge of Al₀.₂₅Ga₀.₇₅N": [{"eV": 3.08, "spin": "down", "filling": 0.0, "largest_shares": {"N173": 0.43, "H294": 0.23}}]}}, "ends_in_HSE06": {"start": [{"atom": "H293", "bonds_angstrom": {"H294": 0.741}}, {"atom": "H294", "bonds_angstrom": {"H293": 0.741}}, {"atom": "N14", "bonds_angstrom": {"Si204": 1.877, "Al30": 1.903, "Ga27": 1.977, "Ga19": 2.019}, "bond_angles_degrees": [102.7, 108.3, 108.4, 110.3, 112.5, 114.1]}], "end": [{"atom": "H293", "bonds_angstrom": {"N14": 1.008}}, {"atom": "H294", "bonds_angstrom": {"Si230": 1.618}}, {"atom": "N14", "bonds_angstrom": {"H293": 1.008, "Al30": 1.891, "Ga27": 1.933, "Ga19": 1.957}, "bond_angles_degrees": [97.2, 101.8, 109.5, 112.9, 115.2, 117.4]}]}, "near_atoms_in_HSE06_angstrom": {"start": {"H294": [-2.71, -1.59, -0.61], "N173": [-0.52, 0.04, -0.91], "H174": [-0.74, -1.67, 0.66], "H293": [-2.31, -0.98, -0.46], "Si230": [-0.02, -1.45, -1.72], "Si204": [-1.56, 1.44, -0.53], "N13": [-0.72, -1.65, 1.67], "N14": [-1.49, 1.42, 1.35], "Al30": [0.21, 1.95, 2.02], "N246": [0.8, -2.74, -0.78], "Ga27": [-2.03, -0.3, 2.15], "N183": [-0.83, 3.04, -0.94], "N237": [-2.06, 0.91, -2.68], "N252": [-1.24, -1.95, -2.87], "N263": [-3.3, 1.34, -0.67], "H184": [-1.48, 3.55, -1.55], "H163": [-3.86, -0.91, 0.68], "Si212": [-2.24, -0.66, -3.38], "H168": [-3.57, -2.84, -0.64], "N11": [-3.82, -0.96, 1.69], "N45": [0.18, 1.92, 3.94], "Ga19": [-2.88, 2.7, 2.05], "N248": [-1.42, -4.44, -0.96], "N271": [-3.85, -0.9, -2.86], "Si167": [-3.03, -4.12, -0.2]}, "top, those over 0.1 Å from the start": {"H294": [0.0, 0.0, 0.0], "N173": [-0.38, -0.02, -0.93], "H293": [-2.03, 0.3, 0.37], "Si204": [-1.59, 1.34, -1.06], "N14": [-1.52, 1.43, 1.69], "N263": [-3.32, 1.43, -0.8], "H184": [-1.61, 3.53, -0.57], "H168": [-3.28, -2.67, -0.61]}, "end, those over 0.1 Å from the start": {"H294": [-1.42, -1.57, -0.67], "N173": [-0.41, 0.13, -0.9], "H293": [-1.68, 1.26, 0.78], "Si230": [-0.14, -1.45, -1.64], "Si204": [-1.51, 1.42, -1.29], "N14": [-1.54, 1.39, 1.77], "Ga27": [-2.03, -0.39, 2.32], "N237": [-2.11, 0.98, -2.86], "N252": [-1.26, -1.92, -2.98], "N263": [-3.2, 1.37, -0.77], "H184": [-1.63, 3.61, -0.7], "H163": [-3.75, -0.93, 0.67], "Si212": [-2.25, -0.66, -3.48], "H168": [-3.31, -2.68, -0.61], "Ga19": [-2.92, 2.72, 2.18]}}, "other_routes_in_r²SCAN": ["Its top lies 1.25 eV over the given one's, and in it N9–Si221 also breaks, N14–Si204 also breaks and Si204–N237 also forms."], "run_times": ["r²SCAN relaxation in our DFT code (292 atoms): 58 s on 16 vCPUs (AMD EPYC).", "r²SCAN single point with a search for lower states in our DFT code, 5 runs (291 to 293 atoms): 137 to 426 s each on 16 vCPUs (AMD EPYC, Intel Xeon).", "sketches of the reaction's routes from a model of springs: 5 s on 2 vCPUs (AMD EPYC).", "searches for saddles and their ends with a learned potential, and not DFT (293 atoms): 97 s on one shared H100.", "r²SCAN single point in our DFT code, 4 runs (293 atoms): 85 to 182 s each on 16 vCPUs (AMD EPYC, Intel Xeon).", "r²SCAN relaxation of a reaction's end in our DFT code, 11 runs (291 to 293 atoms): 147 to 581 s each on 16 vCPUs (AMD EPYC, Intel Xeon).", "search of the reaction's routes with the learned potential PET-MAD (293 atoms): 1,398 s on 16 vCPUs (Intel Xeon).", "r²SCAN elastic band in our DFT code, 2 runs (293 atoms): 3,373 to 6,843 s each on 32 vCPUs (AMD EPYC, Intel Xeon).", "HSE06 relaxation in our DFT code (292 atoms): 342 s on 16 vCPUs (AMD EPYC).", "HSE06 single point with a search for lower states in our DFT code, 2 runs (291 to 292 atoms): 37 to 43 s each on one H200.", "HSE06 relaxation of a reaction's end in our DFT code (293 atoms): 529 s on 32 vCPUs (AMD EPYC).", "HSE06 relaxation of a reaction's end in our DFT code (293 atoms): 22 s on one H100.", "HSE06 elastic band in our DFT code (293 atoms): 830 s on one H100.", "HSE06 single point with a search for lower states in our DFT code, 3 runs (293 atoms): 40 to 59 s each on one H100.", "HSE06 relaxation of a reaction's end in our DFT code (291 atoms): 23 s on one H200.", "HISS single point with a search for lower states in our DFT code, 3 runs (293 atoms): 53 to 73 s each on one H100.", "HISS single point with a search for lower states in our DFT code, 2 runs (291 to 292 atoms): 59 to 63 s each on one H200.", "RPBE single point with a search for lower states in our DFT code, 5 runs (291 to 293 atoms): 109 to 372 s each on 16 vCPUs (AMD EPYC, Intel Xeon).", "r²SCAN+rVV10 single point with a search for lower states in our DFT code, 5 runs (291 to 293 atoms): 197 to 739 s each on 16 vCPUs (AMD EPYC, Intel Xeon).", "LC-ωPBE single point with a search for lower states in our DFT code, 4 runs (291 to 293 atoms): 83 to 133 s each on one H100.", "LC-ωPBE single point with a search for lower states in our DFT code (292 atoms): 80 s on one H200.", "r²SCAN displacements of hydrogen in our DFT code, 3 runs (293 atoms): 603 to 943 s each on 16 vCPUs (AMD EPYC)."]}